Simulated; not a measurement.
{"formula": "YGeF7", "space_group": "P2_1", "property": "lattice thermal conductivity", "of": {"temperature_K": 600}, "method": {"name": "the phonons' Boltzmann equation with three-phonon, four-phonon and isotope scattering, and wave-like tunnelling between branches, on forces from r²SCAN", "program": "The DFT code, phono3py 4.13 and FourPhonon 1.3, with our own scripts for the force constants", "known_error": "In our tests near 300 K, some in PBEsol, crystals that were too anharmonic for this method or had imaginary modes came out at 0.3 to 4 times the measured value."}, "notes": ["The crystal is taken as perfectly ordered, and any mixing of its elements on one kind of site, as in a solid solution, would usually lower the conductivity, and greatly if their masses differ widely.", "An element's sites are numbered in the order in which the structure lists them.", "Wavevectors q are in the reciprocal axes of the conventional cell.", "The remaining notes are on the crystal's structure and ground state.", "The gap of a halide in r²SCAN is typically 25 to 35% too narrow, by our tests."], "caution": "Some of these results are doubtful; see the notes after them.", "structure": {"cell": {"a": 5.806, "b": 5.371, "c": 7.852, "beta": 101.95}, "sites": [["Y", "2a", 0.1629, 0, 0.1879], ["Ge", "2a", 0.3075, 0.0146, 0.7216], ["F", "2a", 0.076, 0.6618, 0.0301], ["F", "2a", 0.0644, 0.8047, 0.7106], ["F", "2a", 0.1122, 0.2795, 0.7065], ["F", "2a", 0.262, 0.0053, 0.4893], ["F", "2a", 0.3616, 0.0275, 0.9551], ["F", "2a", 0.4806, 0.2643, 0.2628], ["F", "2a", 0.4574, 0.7319, 0.2781]], "relaxed_in": "r²SCAN", "starting_structure": "a guess, made by putting other elements into another crystal's structure, and relaxing or resizing it with learned potentials"}, "values": {"conductivity_W_per_m_K": null}, "ground_state": {"method": "r²SCAN", "program": "dft", "energy_above_hull_meV_per_atom": 11, "magnetic_order": "none"}, "notes_on_the_results": {"notes": ["The conductivity isn't settled, since at 600 K the calculated widths of its phonons are on average 8.6% of their frequencies, and we trust this perturbation theory only up to 8%. Without four-phonon scattering, whose calculated rates are unsure once they are so high, the mean width would be 4.9%. The fitted force constants give no imaginary phonon.", "The solution itself came to 1.11 W/(m K), as a mean over directions. That and the figures below may be far off, and count as no values. In our tests, crystals that were too anharmonic mostly came out at 0.4 to 0.9 times their measured conductivities, but CuI at 4 times. The force constants were fitted to the forces in 142 randomly displaced supercells, with Born charges found by perturbation theory with r²SCAN.", "By direction, the solution came to 1.07 W/(m K) along a, 1.27 along b and 0.99 along c.", "The heat capacity is 2.94 MJ/(m³ K). In displacements as large as classical thermal motion's, the cubic forces are 22% of the harmonic ones. The strongest bonds set that figure, which says little of a loosely held atom. Over all the modes, most of which carry little heat, the phonons' widths are on average 8.6% of their frequencies, and would be 4.9% without four-phonon scattering. Four-phonon collisions make 36% of the scattering of those that carry the heat.", "Half of the heat is carried by phonons below 78 cm⁻¹, and nine tenths below 475, in a spectrum that reaches 697. Half is carried by free paths of over 1.3 nm, in modes that hold 2.5% of the heat capacity. Half is carried by phonons that are faster than 2.3 km/s, and half by those that live longer than 0.64 ps. These medians follow whichever modes still carry the heat, so more scattering can raise them.", "By frequency, in steps of 100 cm⁻¹ from zero, the shares of the heat are 64, 15, 6, 5, 1 and 5%, with 4% above 600. By branch, counted from the lowest at each wavevector, the first 6 carry 24, 13, 6, 6, 12 and 3%, and the other 48 together 35%.", "These are the 8 modes with the largest shares of the heat on this mesh of 405 wavevectors, each with its number of equivalent wavevectors, its frequency, speed and lifetime, and their joint share: branch 1 at q = (0, 1/9, 0), ×2, 21 cm⁻¹, 3.0 km/s, 17 ps, 4.7%; branch 2 at q = (0, 1/9, 1/5), ×4, 41 cm⁻¹, 4.1 km/s, 2.4 ps, 2.3%; branch 5 at q = (0, 1/9, 1/5), ×4, 59 cm⁻¹, 4.7 km/s, 1.8 ps, 2.2%; branch 5 at q = (0, 0, 1/5), ×2, 53 cm⁻¹, 5.3 km/s, 1.6 ps, 1.7%; branch 1 at q = (1/9, 2/9, 0), ×4, 38 cm⁻¹, 4.0 km/s, 2.5 ps, 1.7%; branch 2 at q = (1/9, 0, 0), ×2, 29 cm⁻¹, 4.3 km/s, 3.1 ps, 1.6%; branch 1 at q = (1/9, 1/9, 0), ×4, 19 cm⁻¹, 2.0 km/s, 6.3 ps, 1.3%; branch 1 at q = (1/9, 1/9, 1/5), ×4, 33 cm⁻¹, 2.8 km/s, 3.1 ps, 1.1%. The modes nearest Γ also stand for the longer waves that the mesh misses, so their shares, and those of the lowest frequencies, depend on the mesh. The four-phonon rates are sampled at random, so the lifetime and share of a mode that is scattered mostly that way can be far off.", "It would be 45% higher without four-phonon scattering, the same with one isotope of each element, and 1% lower by relaxation times, which treat every collision as resisting the flow. Tunnelling between modes gives 55% of it, or 0.61 W/(m K), which is left out of the shares of the heat above. Our own correction for the longest sound waves, which phono3py's mesh samples poorly, gives 4% of the conductivity. In grains of 100 nm, whose walls scatter every phonon, it is 1.09 W/(m K), or 98% as much. That includes 0.62 W/(m K) of tunnelling, which was calculated again with the walls' scattering added to the modes' widths. Of the heat in those grains, tunnelling aside, half is carried below 81 cm⁻¹ and nine tenths below 493, and the lowest three branches carry 42%. With tunnelling, the conductivity within such a grain is 1.06 W/(m K) along a, 1.23 along b and 0.97 along c. Tunnelling isn't calculated again for the mean values without four-phonon scattering and with one isotope of each element, but is held at 0.61 W/(m K).", "By the fitted force constants, the lowest optical mode at Γ is 43 cm⁻¹, with 98% of its kinetic energy on F (25% on F6 and 23% on F7); and the lowest mode of the waves that double the cell, at q = (0, 0, 1/2), is 39 cm⁻¹, with 89% of its kinetic energy on F (26% on F6 and 26% on F2). Under 40 cm⁻¹ the fit can be off by tens of cm⁻¹, and can hide a weak instability. A mode can be low because its atoms are heavy, so these shares needn't show which atom is held most loosely.", "At 600 K its phonons are strongly damped. Heat then also shifts their frequencies, which is left out, and can change the value by a third or more.", "A separate calculation of its harmonic spectrum, by frozen waves, found no imaginary mode at its own wavevectors.", "The remaining notes are on the crystal's structure and ground state.", "The crystal lies 11 meV per atom above another structure of this formula, one built by analogy with a form of YPtF₇, in space group P2_1/c."]}, "run_times": {"this_property": ["Drawing of randomly displaced supercells: 5 s on 4 vCPUs (Intel Xeon).", "r²SCAN single point, 40 runs: from 17 s (54 atoms, 4 k-points) to 26 s (90 atoms, 2 k-points) on 4 vCPUs (Intel Xeon), summing to 14 min.", "r²SCAN single point, 106 runs: from 6 s (54 atoms, 2×2×2 k-mesh) to 33 s (90 atoms, 6 k-points) on 16 vCPUs (Intel Xeon), summing to 23 min.", "r²SCAN DFPT permittivity and Born charges with their ground state (18 atoms, 36 k-points, further k-points of its own for the field's response): 16 s on 16 vCPUs (Intel Xeon).", "phono3py and FourPhonon, phonon Boltzmann transport with three-phonon scattering and randomly sampled four-phonon processes, after a fit of force constants to given forces (18 atoms, 405 three-phonon q-points): 12 min on 16 vCPUs (AMD EPYC).", "Together these used 10 vCPU-hours."]}}